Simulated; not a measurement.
{"formula": "PbFe3(CO3)4", "space_group": "C2", "property": "refractive index and optical absorption", "method": {"name": "r²SCAN+U by independent particles, moved to HSE06's gap, without excitons, local fields, phonons or spin–orbit coupling", "program": "dft", "known_error": "We have no test on magnets, and in our tests on 54 other crystals with direct gaps over 1.2 eV, it missed the refractive index measured below the gap by 3% on average."}, "notes": ["In a magnet one shift for all transitions is crude, and those within an ion's own shell, which colour many such crystals, are missing. If p, d or f levels of Pb form a band edge, spin–orbit coupling mixes them, which can brighten a weak or forbidden transition, though not one that parity forbids, and can shrink the spread between polarisations.", "Spin–orbit coupling, which is left out, narrows the band gap by an estimated 0.22 eV, and may move the onsets by as much.", "The onsets share the error of HSE06's gap. In our tests on 44 magnetic insulators of 3d metals, HSE06 missed the measured gap, mostly an edge of absorption, by 0.7 eV on average, and was usually too wide.", "Coordinates of k are in the reciprocal axes of the conventional cell.", "The remaining notes are on the crystal's structure and ground state.", "In our tests on oxides, the gap in r²SCAN with a U missed measured ones by 0.5 eV on average, and was about as often too wide as too narrow.", "With spin–orbit coupling a gap in r²SCAN+U is usually too narrow, so it needn't be nearer the real one than the gap without.", "r²SCAN+U can choose the wrong magnetic order, or give one to a crystal that really has none.", "With a U, an order of the d orbitals can distort a crystal far more than it really does."], "caution": "The crystal's structure or ground state is in some doubt; see the notes after the results.", "structure": {"cell": {"a": 7.772, "b": 9.877, "c": 6.131, "beta": 109.8}, "sites": [["Pb", "2a", 0, 0, 0], ["Fe", "2a", 0, 0.4683, 0], ["Fe", "4c", 0.2271, 0.7771, 0.547], ["C", "2b", 0, 0.0505, 0.5], ["C", "2b", 0, 0.5085, 0.5], ["C", "4c", 0.2294, 0.733, 0.0448], ["O", "2b", 0, 0.6388, 0.5], ["O", "2b", 0, 0.9191, 0.5], ["O", "4c", 0.0598, 0.4425, 0.3586], ["O", "4c", 0.086, 0.1135, 0.3862], ["O", "4c", 0.1875, 0.7956, 0.2025], ["O", "4c", 0.2095, 0.3026, 0.0924], ["O", "4c", 0.211, 0.605, 0.0192]], "relaxed_in": "r²SCAN+U (U = 2.5 eV on Fe)", "starting_structure": "a calculated one from the Alexandria database"}, "values": {"refractive_index_at_long_wavelengths": 1.84, "electronic_permittivity": 3.39, "refractive_index_at_589_nm": 1.88, "refractive_index_at_589_nm_by_polarisation": {"at 43° from a": 1.72, "along b": 1.95, "at 23° from c": 1.95}, "birefringence_at_long_wavelengths": 0.209, "birefringence_at_589_nm": 0.225, "abbe_number": 34, "onset_of_direct_absorption_at_1_per_μm_eV": 3.89, "onset_above_band_gap_eV": 0.22, "onset_of_direct_absorption_at_10_per_μm_eV": 5.56, "direct_absorption_at_589_nm_per_μm": 0, "efficiency_of_an_ideal_solar_cell_0.5_μm_thick_by_direct_absorption_percent": 0.2}, "ground_state": {"method": "r²SCAN+U", "program": "dft", "energy_above_hull_meV_per_atom": 25, "magnetic_order": "ferrimagnetic", "kind_of_order_is_decided_in_this_method": false}, "notes_on_the_results": {"notes": ["Every transition is moved up by 0.61 eV, which makes the least direct gap 3.68 eV, as in HSE06. That is also its band gap, to within 0.02 eV.", "The transition across r²SCAN+U's least direct gap, at a point near k = (0.1, 0.99, −0.43), is weak: its Kane energy 2|p|²/m is 0.01 eV, as a mean over polarisations. No transition at that point up to 3.0 eV higher has a mean Kane energy of 1 eV.", "Some polarisation reaches 1 per μm at 3.86 eV, and at 4.89 eV all of them do, a spread of 1.02 eV. The first polarisation lies at 16° from a and the last at 50° from a, 66° apart. In between, the strongest absorption falls back to 0.76 per μm, at 4.38 eV.", "Up to 11 eV, the mean ε₂, smoothed by 0.1 eV, has a peak of 4.3 at 7.7 eV.", "The remaining notes are on the crystal's structure and ground state.", "The crystal's relaxation began in space group R32 with 20 atoms in the primitive cell, and didn't keep that symmetry.", "The magnetic order is undecided, since the order that was lowest in rougher runs has no final run on this structure.", "The pattern of the opposed spins is in doubt, since the order that was lowest in rougher runs seems to lack a change of structure by which the ground state gained."]}, "run_times": {"this_property": ["HSE06 single point with band energies (20 atoms, 3×3×3 k-mesh, bands at 9 k-points, spin-polarised): 2.8 min on 16 vCPUs (Intel Xeon).", "r²SCAN+U single point with independent-particle optics (20 atoms, 192 k-points, 144 bands, k·p interpolation between the k-points, spin-polarised): 2.8 min on 16 vCPUs (Intel Xeon).", "r²SCAN+U single point with independent-particle optics (20 atoms, 192 k-points, 1 k-point for the optics, 45 empty bands, spin-polarised): 5.6 min on 16 vCPUs (Intel Xeon).", "Together these used 3.0 vCPU-hours."]}}